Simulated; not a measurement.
{"formula": "In2Sn2Bi", "space_group": "P-3m1", "property": "plasma frequency and Fermi velocity", "method": {"name": "r²SCAN+rVV10", "program": "The DFT code and BoltzTraP2 26.3.1", "known_error": "In our tests on 28 metals, its plasma frequencies missed the measured ones by 13% in the median and were mostly too high, most of all in the magnets Fe and FeSn, at 1.7 and 2.6 times the measured."}, "notes": ["BoltzTraP2 interpolated the bands from 3626 irreducible k-points. The sums over the Fermi surface are at 300 K, without spin–orbit coupling. The plasma frequency is Drude's, unscreened. All electrons are taken to have one mean free path λ, which isn't calculated. Correlations that make electrons heavier are left out."], "structure": {"cell": {"a": 3.399, "c": 13.704}, "sites": [["In", "2d", "1/3", "2/3", 0.2065], ["Sn", "2d", "1/3", "2/3", 0.5981], ["Bi", "1a", 0, 0, 0]], "relaxed_in": "r²SCAN+rVV10", "starting_structure": "a calculated one from the Alexandria database"}, "values": {"plasma_frequency_eV": 8.16, "rms_fermi_velocity_1e5_m_per_s": 11.8, "resistivity_times_mean_free_path_1e-16_ohm_m2": 9.04, "lowest_plasma_frequency_eV": 7.41, "highest_plasma_frequency_eV": 8.51, "resistivity_times_mean_free_path_along_best_axis_1e-16_ohm_m2": 8.22, "resistivity_times_mean_free_path_along_worst_axis_1e-16_ohm_m2": 11.3}, "ground_state": {"method": "r²SCAN+rVV10", "program": "dft", "energy_above_hull_meV_per_atom": 138, "magnetic_order": "none"}, "notes_on_the_results": {"notes": ["The plasma frequency is 8.51 eV in the ab plane and 7.41 along c, with a root mean square of 8.16. On their own k-mesh, these sums have 0.50 states per eV and atom at the Fermi level.", "The resistivity times λ is 8.22 × 10⁻¹⁶ Ω m² in the ab plane and 11.3 along c, with a harmonic mean of 9.04."]}, "run_times": {"this_property": ["r²SCAN+rVV10 single point with band energies (5 atoms, 432 k-points, bands at 88 k-points): 20 s on 4 vCPUs (Intel Xeon).", "r²SCAN+rVV10 single point with band energies, 9 runs (5 atoms, 432 k-points): from 6 s (bands at 180 k-points) to 22 s (bands at 1,813 k-points) on 16 vCPUs (Intel Xeon), summing to 2.0 min.", "BoltzTraP2, band interpolation and Boltzmann transport, 4 runs (5 atoms): from 9 s (9 bands, 180 irreducible k-points) to 16 s (9 bands, 1,320 irreducible k-points) on 4 vCPUs (AMD EPYC), summing to 44 s.", "BoltzTraP2, band interpolation and Boltzmann transport (5 atoms, 9 bands, 3,626 irreducible k-points): 47 s on 32 vCPUs (AMD EPYC).", "Together these used 62 vCPU-minutes."]}}